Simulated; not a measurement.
{"formula": "La6Pd13Cd4", "space_group": "Im-3m", "property": "orbital make-up of the electronic states", "method": {"name": "r²SCAN, with Löwdin's projections of the states", "program": "our DFT code", "known_error": "In our tests on 61 crystals, our DFT code and VASP agreed within 0.05 eV on a centre and 1 point on a share nine times in ten, but another choice of orbitals often changes a share by 10 to 60% of itself, and typically moves a centre by 0.1 eV, or by 0.3 for an early metal's d and 0.7 for a metal's p."}, "notes": ["Our DFT code projects the states on free atoms' orbitals, made orthogonal by Löwdin's method, and our own script averages over energy, so counts and shares are approximate.", "A shell's centre is the mean energy of the middle 80% of its filled states, over all its element's atoms, and its marks are the means around their 10% and 90% points. Its count includes its share of the bonds, so a formally empty shell has one too.", "In our tests against measurement (in arXiv:1505.05245 and arXiv:2007.11150), r²SCAN put the d states of Zn and Cd 1.6 to 3.2 eV too high.", "Energies are from the Fermi level, and states are counted down to −12 eV, or −17 for La 5d and Cd 4d. A shell may have gaps between its marks, so its centre is a mean and needn't be a level. Weight in a distant band can pull a mark far out, and the centre too.", "Densities of states are of both spins, and are converged to about 5%, except beside narrow peaks and in dips. Those at the Fermi level are averaged over about 0.1 eV, so beside a steep edge they take in its tail.", "The rest of the states lies in shells that aren't named, such as most elements' outer s, or in no orbital, as between the atoms. Most metals' empty p shells aren't projected on, so their neighbours' counts and shares take in part of that weight.", "The d shell of La is wide enough to take in part of the neighbours' states, so its weight in the filled states and at the Fermi level can be too high.", "The f shell of La is empty in the free atom, so its count is mixed in from other states, and its weight in the filled states and at the Fermi level depends much on the projection."], "structure": {"cell": {"a": 9.896}, "sites": [["La", "12e", 0.3046, 0, 0], ["Pd", "2a", 0, 0, 0], ["Pd", "24h", 0, 0.3408, 0.3408], ["Cd", "8c", 0.25, 0.25, 0.25]], "relaxed_in": "r²SCAN", "starting_structure": "a calculated one from the Open Quantum Materials Database"}, "values": {"filled_shells": {"La 5d": {"electrons_per_atom": 2.1, "centre_eV": -2.59, "lower_mark_eV": -4.7, "upper_mark_eV": -0.4}, "La 4f": {"electrons_per_atom": 0.2, "centre_eV": -2.62, "lower_mark_eV": -4.1, "upper_mark_eV": -0.4}, "Pd 4d": {"electrons_per_atom": 9.3, "centre_eV": -3.1, "lower_mark_eV": -4.3, "upper_mark_eV": -1.8}, "Cd 4d": {"electrons_per_atom": 9.9, "centre_eV": -9.15, "lower_mark_eV": -9.2, "upper_mark_eV": -9.1}}, "states_at_the_fermi_level_per_eV_per_atom": 0.32, "mean_states_per_eV_per_atom_in_ranges_from_the_fermi_level": {"−1.5 to 0 eV": 0.41, "−0.3 to 0 eV": 0.4, "0 to 0.3 eV": 0.32, "0 to 1.5 eV": 0.65}, "shares_at_the_fermi_level_percent": {"La 5d": 43, "Pd 4d": 16, "La 4f": 4, "the rest": 36}, "states_at_the_fermi_level_per_eV_per_atom_of_its_element": {"La 5d": 0.53, "La 4f": 0.05, "Pd 4d": 0.091, "Cd 4d": 0.005}}, "ground_state": {"method": "r²SCAN", "program": "our DFT code", "energy_above_hull_meV_per_atom": 0, "magnetic_order": "none"}, "notes_on_the_results": {"notes": ["Within 1.5 eV of the Fermi level the density of states, per eV and atom and averaged over about 0.1 eV, is highest (1.40) at +1.00 eV. It stays above half of that from +0.58 to +1.18 eV. Within 1.5 eV of the Fermi level it is lowest (0.20) at −0.50 eV."]}, "run_times": {"this_property": ["Our DFT code, r²SCAN single point with density of states (23 atoms, 5×5×5 k-mesh, 10×10×10 k-mesh for the density of states): 29 s on 16 vCPUs (AMD EPYC)."]}}